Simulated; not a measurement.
{"formula": "Ca6Si2Sb", "space_group": "Immm", "property": "Bader charges", "method": {"name": "r²SCAN, with Bader's analysis of the density", "program": "our DFT code", "known_error": "In our tests on over 100 crystals, our DFT code's and VASP's mean charges of an element differed by 0.01 e in the median, and by about 0.3 e at most, in perchlorates, where our DFT code's match a calculation with all the electrons."}, "notes": ["Sites are numbered by element in the order of the structure's list, and are given only where an element's atoms differ by 0.05 e or more.", "A Bader charge is not an oxidation state: in a salt it's usually smaller, and in an alloy it also counts how the atoms share the space.", "Our own script averages the atoms' charges, and gives any maximum of the density on a bond between two like atoms of a non-metal or metalloid to those atoms.", "Electrons between the atoms, as in an electride, count as an atom's unless the density has a maximum there.", "The values leave out spin–orbit coupling."], "values": {"mean_charges_e": {"Ca": 1.23, "Si": -1.97, "Sb": -2.22}, "charges_of_unlike_sites_e": {"Ca1": 1.18, "Ca2": 1.25, "Ca3": 1.27, "Sb1": -2.3, "Sb2": -2.15}, "mean_basin_volumes_Å3": {"Ca": 17.8, "Si": 38.9, "Sb": 60.2}, "electrons_outside_the_atoms_per_formula_unit": 1.24}, "structure": {"cell": {"a": 9.655, "b": 10.211, "c": 10.737}, "sites": [["Ca", "8l", 0, 0.2822, 0.2331], ["Ca", "8m", 0.2032, 0, 0.1787], ["Ca", "8n", 0.2736, 0.3125, 0], ["Si", "4g", 0, 0.1208, 0], ["Si", "4i", 0, 0, 0.3895], ["Sb", "2b", 0, 0.5, 0.5], ["Sb", "2d", 0.5, 0, 0.5]], "relaxed_in": "r²SCAN", "starting_structure": "a calculated one from the Alexandria database"}, "ground_state": {"method": "r²SCAN", "program": "our DFT code", "energy_above_hull_meV_per_atom": 89, "magnetic_order": "none"}, "notes_on_the_results": {"notes": ["The density has maxima away from the nuclei, whose 1.24 electrons per formula unit belong to no atom.", "The basins leave out 8% of the cell, where the density is under 0.001 electrons per bohr³ or belongs to no atom."]}, "run_times": {"this_property": ["Our DFT code, r²SCAN single point with Bader charges (18 atoms, 192 k-points): 22 s on 16 vCPUs (AMD EPYC)."]}}